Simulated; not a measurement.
{"formula": "WBr3Cl", "space_group": "P-1", "property": "Bader charges", "method": {"name": "r²SCAN+U+rVV10 (U = 3 eV on W), with Bader's analysis of the density", "program": "our DFT code", "known_error": "In our tests on over 100 crystals, our DFT code's and VASP's mean charges of an element differed by 0.01 e in the median, and by about 0.3 e at most, in perchlorates, where our DFT code's match a calculation with all the electrons."}, "notes": ["A Bader charge is not an oxidation state: in a salt it's usually smaller, and in an alloy it also counts how the atoms share the space.", "Our own script averages the atoms' charges, and gives any maximum of the density on a bond between two like atoms of a non-metal or metalloid to those atoms.", "The values leave out spin–orbit coupling.", "The remaining notes are on the crystal's structure and ground state.", "The magnetic orders were compared without spin–orbit coupling, which is strong on W, and can change which is lowest.", "r²SCAN+U+rVV10 can choose the wrong magnetic order, or give one to a crystal that really has none.", "With a U, an order of the d orbitals can distort a crystal far more than it really does."], "caution": "The crystal's structure or ground state is in some doubt; see the notes after the results.", "values": {"mean_charges_e": {"W": 1.88, "Br": -0.45, "Cl": -0.55}, "mean_basin_volumes_Å3": {"W": 14.3, "Br": 33.4, "Cl": 26.8}}, "structure": {"cell": {"a": 7, "b": 7.121, "c": 7.302, "alpha": 103.99, "beta": 106.43, "gamma": 116.48}, "sites": [["W", "2i", 0.2493, 0.249, 0.0001], ["Br", "2i", 0.0347, 0.775, 0.3112], ["Br", "2i", 0.4619, 0.7233, 0.6895], ["Br", "2i", 0.4668, 0.7008, 0.1728], ["Cl", "2i", 0.0275, 0.8171, 0.8437]], "relaxed_in": "r²SCAN+U+rVV10 (U = 3 eV on W)", "starting_structure": "a calculated one, made by putting other elements into a structure from the Materials Project or the Crystallography Open Database and relaxing it with the learned potential PET-OMat"}, "ground_state": {"method": "r²SCAN+U+rVV10", "program": "our DFT code", "energy_above_hull_meV_per_atom": 35, "magnetic_order": "antiferromagnetic"}, "notes_on_the_results": {"notes": ["The remaining notes are on the crystal's structure and ground state.", "The crystal's relaxation began in space group C2/m with 10 atoms in the primitive cell, and didn't keep that symmetry.", "A U works against bonds between atoms of Mo or W, and favours moments in their place. In this crystal, atoms of Mo or W have moments, and their polyhedra share edges or faces. Not all such neighbours really bond. But if these do, their moments, their couplings and the gap may be false, and a form with shorter bonds may be more stable.", "The gap in r²SCAN+U+rVV10 may be too narrow, but a U on Mo or W can also open a gap in a crystal that is really a metal."]}, "run_times": {"this_property": ["Our DFT code, r²SCAN+U+rVV10 single point with Bader charges (20 atoms, 80 k-points, spin-polarised): 69 s on 16 vCPUs (Intel Xeon)."]}}